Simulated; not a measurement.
{"formula": "Y3Pd2Ge3", "space_group": "Cmcm", "property": "Bader charges", "method": {"name": "r²SCAN, with Bader's analysis of the density", "program": "our DFT code", "known_error": "In our tests on over 100 crystals, our DFT code's and VASP's mean charges of an element differed by 0.01 e in the median, and by about 0.3 e at most, in perchlorates, where our DFT code's match a calculation with all the electrons."}, "notes": ["Sites are numbered by element in the order of the structure's list, and are given only where an element's atoms differ by 0.05 e or more.", "A Bader charge is not an oxidation state: in a salt it's usually smaller, and in an alloy it also counts how the atoms share the space.", "Our own script averages the atoms' charges, and gives any maximum of the density on a bond between two like atoms of a non-metal or metalloid to those atoms.", "Electrons between the atoms, as in an electride, count as an atom's unless the density has a maximum there."], "structure": {"cell": {"a": 4.316, "b": 10.518, "c": 14.404}, "sites": [["Y", "4c", 0, 0.1342, 0.25], ["Y", "8f", 0, 0.4078, 0.1083], ["Pd", "8f", 0, 0.3007, 0.6009], ["Ge", "4c", 0, 0.8428, 0.25], ["Ge", "8f", 0, 0.1099, 0.0388]], "relaxed_in": "r²SCAN", "starting_structure": "a calculated one from the Alexandria database"}, "values": {"mean_charges_e": {"Y": 1.7, "Pd": -1.09, "Ge": -0.97}, "charges_of_unlike_sites_e": {"Ge1": -1.51, "Ge2": -0.69}, "mean_basin_volumes_Å3": {"Y": 15.9, "Pd": 22.7, "Ge": 23.4}}, "ground_state": {"method": "r²SCAN", "program": "our DFT code", "energy_above_hull_meV_per_atom": 5, "magnetic_order": "none"}, "run_times": {"this_property": ["Our DFT code, r²SCAN single point with Bader charges (16 atoms, 288 k-points): 30 s on 16 vCPUs (Intel Xeon)."]}}